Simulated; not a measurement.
{"material": "amorphous SiO₂/largely crystalline HfO₂ with an oxide layer of 75% Ho and 25% Ba", "family": "dipole layers between amorphous silica and largely crystalline hafnia", "design": {"dopant": "Ba", "codopant": "Ho", "share": 75}, "added_cations_1e14_per_cm2": {"Ba": 1.81, "Ho": 5.44}, "method": "Learned potentials made this structure. NEP89 quenched the two films, and PET-MAD relaxed them, and then, with every mass set to 25 u, melted the middle of the stack at 5000 K, held it at 3200 K for 4.5 ps, cooled it to 1400 K in 9 ps and then to 100 K, and relaxed it. r²SCAN in our DFT code at 500 eV (PAW, Γ point, dipole correction) then relaxed it for up to 12 steps, towards 0.12 eV/Å. Atoms tagged 0 stayed where the potentials put them, and those tagged 2 moved as one body. The undoped stacks' and crystalline oxides' values were calculated beforehand in our DFT code, with the same PAW files. A threshold shift is the vacuum step of a blank, which is the same stack with a layer of HfO₂, less this stack's. The learned potential is poor for open 4f shells, so it melted Y in place of Ho, and only the DFT relaxation tells the two apart. There Ho is trivalent, with its 4f electrons held in the core, so their levels are left out of the gap.", "check_against_measurements": "This method missed its check: for six elements, differences between mean shifts were 0.32 V off, where 0.25 was allowed and predicting no change gives 0.44. That supports a large change's direction, and not its size. The other quantities are unchecked. No measured shift was compared for Ba. No measured shift was compared for Ho.", "limits": "There is no silicon channel, gate metal or fixed charge, and the layer was put at the interface by hand. The potentials have no explicit long-range electrostatics. PET-MAD's energies favour large dipoles more than r²SCAN's do, so it probably exaggerates differences between layers. The slab's free faces can set its gap. The melt's height is fixed by an assumed volume for each oxide, which the added thickness mostly repeats.", "note": "This is one small glass. Its step scatters from glass to glass by 0.6 to 1.2 V, depending on the layer, so only the mean of many is a prediction. A state's shares are as our DFT code divides it among the atoms, and another division would give other shares.", "caution": "Some of these results are doubtful; see the notes after them.", "zero_of_the_shifts": "The blank only adds HfO₂ to HfO₂, which should shift nothing, yet its vacuum step lies 0.26 ± 0.05 V from that of the stack with no layer, for an unknown cause. So the zero of these shifts is unsure by about that much, and those from the blank were mostly more negative than the measured ones.", "threshold_shift_of_all_cells_V": {"mean": -0.553, "standard_error": 0.078, "cells": 128, "mean_from_the_stack_with_no_layer": -0.289}, "r2SCAN": {"vacuum_step_hafnia_less_silica_eV": 0.39, "slab_gap_eV": 3.406, "highest_filled_state_shares": {"O": 0.96, "Si": 0.0, "Hf": 0.04, "Ho": 0.0, "Ba": 0.0}, "lowest_empty_state_shares": {"O": 0.69, "Si": 0.18, "Hf": 0.02, "Ho": 0.1, "Ba": 0.01}, "threshold_shift_V": -2.05, "largest_force_left_eV_per_angstrom": 0.067, "dopants": {"Ba": {"effective_coordination_number": 5.69, "oxygen_bond_angstrom": 2.668, "share_of_its_oxygens_on_Si": 0.75, "share_of_its_oxygens_on_Hf": 0.5}, "Ho": {"effective_coordination_number": 4.78, "oxygen_bond_angstrom": 2.198, "share_of_its_oxygens_on_Si": 0.58, "share_of_its_oxygens_on_Hf": 0.5}}, "Si_O_Si_bridges": 39, "oxygens_on_one_Si": 18, "O_O_bonds": 0}, "structure_from_the_learned_potentials": {"cell_angstrom": [10.5, 10.5, 29.0], "elements": "O O O O O O Si O O O O Si O Si O O O O O O Si Si O O O Si O O Si Si O O Si O O O Si Si O O O Si O Si O Si O O O O O Si Si Si O O Si Si O Si O Si O Si O O O Si O O O Si O Hf Hf O O Hf O Hf Hf O O Hf O O Hf O O O O O Hf Hf Hf O O O O O O Hf O Hf O O O Hf O Hf O Hf Hf Hf O O Hf O O O O O O Hf O O O O O O O O Hf O O O Hf Hf O O Hf Hf O O O O O O O O Ho O O O Ba Ho Ho O Ho O Ho Ba Ho", "tags": "0111001010010010101010111001010000101100101101000110011100100100110111011222112211222222211111112221222212221112211111212111122211211221212221111111111111111111111", "positions_angstrom": [[5.513, 0.102, 5.345], [9.648, 0.448, 9.393], [10.061, 5.844, 11.724], [6.071, 7.261, 10.217], [1.048, 9.253, 6.108], [4.401, 6.578, 8.233], [4.401, 3.616, 9.494], [0.268, 1.223, 5.303], [8.071, 6.358, 14.107], [9.171, 1.807, 7.29], [7.974, 6.078, 5.175], [9.002, 2.26, 15.411], [6.774, 4.021, 6.154], [9.333, 6.546, 7.917], [8.536, 7.974, 11.942], [2.059, 8.61, 8.422], [6.866, 8.923, 13.645], [5.366, 3.629, 8.235], [9.198, 6.769, 9.526], [2.837, 3.448, 8.795], [5.002, 7.768, 9.118], [8.251, 4.642, 5.954], [4.813, 4.917, 10.433], [7.472, 5.559, 11.278], [5.594, 0.92, 12.595], [6.03, 10.327, 8.359], [4.247, 4.987, 6.191], [6.35, 10.292, 9.962], [10.263, 1.562, 8.442], [2.222, 8.472, 10.004], [8.074, 7.434, 7.362], [4.642, 2.486, 5.936], [9.298, 1.867, 5.67], [9.106, 3.44, 5.232], [3.803, 8.967, 13.328], [2.879, 0.58, 5.844], [8.16, 7.91, 13.677], [1.208, 5.88, 11.493], [4.71, 0.629, 7.818], [7.489, 8.835, 5.249], [5.879, 0.555, 15.482], [4.408, 0.924, 6.228], [1.576, 7.059, 10.434], [2.684, 9.682, 14.257], [7.22, 0.104, 7.305], [5.973, 2.15, 11.539], [5.75, 8.758, 8.121], [9.016, 5.047, 7.343], [2.831, 7.26, 6.288], [1.854, 1.82, 10.936], [1.63, 9.676, 10.884], [1.318, 0.357, 6.224], [1.547, 7.996, 7.014], [1.655, 3.112, 9.93], [1.919, 6.068, 12.863], [1.507, 4.411, 10.871], [7.268, 7.373, 5.929], [4.265, 6.544, 6.611], [5.179, 6.665, 12.482], [5.257, 3.793, 6.623], [1.049, 0.831, 7.761], [5.828, 5.93, 11.223], [5.643, 7.14, 5.969], [7.098, 10.354, 5.693], [4.786, 2.344, 10.424], [3.882, 8.462, 10.156], [0.276, 7.023, 7.297], [1.204, 0.516, 11.731], [8.817, 0.727, 15.832], [0.232, 2.928, 9.182], [8.124, 0.929, 5.032], [8.76, 6.571, 11.072], [6.003, 3.403, 12.577], [0.44, 1.897, 23.538], [0.44, 7.152, 23.536], [5.693, 3.05, 23.959], [1.897, 0.304, 13.231], [6.03, 3.453, 18.546], [9.194, 8.301, 23.961], [9.191, 9.737, 22.432], [2.326, 9.017, 18.542], [5.014, 5.643, 15.329], [2.185, 8.299, 23.962], [7.44, 7.153, 23.541], [7.44, 0.647, 21.951], [3.94, 0.647, 21.949], [2.19, 4.486, 22.439], [5.691, 8.301, 23.969], [9.191, 5.859, 23.91], [5.72, 4.448, 20.295], [7.732, 2.485, 19.197], [1.033, 7.536, 18.504], [7.477, 9.758, 15.866], [5.745, 2.315, 14.319], [9.417, 3.558, 18.546], [0.018, 5.145, 18.098], [7.444, 3.374, 22.145], [3.94, 5.899, 21.954], [0.443, 5.89, 21.957], [10.356, 2.518, 14.538], [0.442, 3.364, 22.147], [3.94, 7.15, 23.541], [5.687, 0.609, 23.906], [2.189, 9.734, 22.431], [9.088, 7.247, 19.761], [0.44, 8.614, 22.138], [2.193, 5.857, 23.911], [5.692, 4.49, 22.435], [5.872, 9.79, 20.275], [0.386, 0.5, 19.742], [9.041, 8.672, 14.797], [5.69, 9.738, 22.437], [9.194, 4.488, 22.438], [7.254, 0.541, 19.683], [7.422, 5.016, 18.094], [9.203, 4.659, 20.321], [3.791, 4.286, 16.242], [2.935, 2.444, 16.864], [2.188, 3.046, 23.967], [9.091, 10.274, 20.174], [3.941, 3.372, 22.15], [5.331, 1.595, 18.696], [2.181, 5.186, 20.241], [4.054, 5.836, 19.812], [5.893, 6.961, 19.854], [9.189, 0.607, 23.905], [3.941, 8.621, 22.152], [0.44, 0.64, 21.953], [7.21, 10.128, 17.866], [4.004, 9.83, 17.694], [7.439, 5.9, 21.957], [6.796, 7.871, 16.546], [4.441, 1.087, 16.949], [9.191, 3.049, 23.964], [5.688, 5.859, 23.909], [3.851, 3.021, 14.462], [7.441, 1.903, 23.534], [0.353, 6.166, 19.752], [7.44, 8.621, 22.15], [2.189, 0.604, 23.903], [3.939, 1.899, 23.535], [7.621, 6.041, 19.916], [2.046, 9.849, 20.295], [3.676, 7.458, 18.765], [5.662, 3.084, 16.416], [4.36, 4.7, 18.139], [2.329, 5.365, 15.571], [7.734, 2.724, 14.464], [10.156, 0.74, 12.033], [2.018, 8.4, 14.943], [8.438, 0.003, 10.921], [0.929, 10.304, 17.972], [0.26, 2.336, 19.187], [9.007, 3.322, 16.612], [0.284, 6.842, 16.09], [6.993, 5.803, 15.963], [1.926, 2.058, 14.938], [7.492, 1.952, 11.013], [5.646, 8.543, 18.457], [3.14, 0.286, 15.338], [3.486, 6.732, 14.107], [9.077, 3.425, 12.379], [5.406, 9.137, 12.022]]}, "structure_after_r2SCAN": {"cell_angstrom": [10.5, 10.5, 29.0], "elements": "O O O O O O Si O O O O Si O Si O O O O O O Si Si O O O Si O O Si Si O O Si O O O Si Si O O O Si O Si O Si O O O O O Si Si Si O O Si Si O Si O Si O Si O O O Si O O O Si O Hf Hf O O Hf O Hf Hf O O Hf O O Hf O O O O O Hf Hf Hf O O O O O O Hf O Hf O O O Hf O Hf O Hf Hf Hf O O Hf O O O O O O Hf O O O O O O O O Hf O O O Hf Hf O O Hf Hf O O O O O O O O Ho O O O Ba Ho Ho O Ho O Ho Ba Ho", "tags": "0111001010010010101010111001010000101100101101000110011100100100110111011222112211222222211111112221222212221112211111212111122211211221212221111111111111111111111", "positions_angstrom": [[5.513, 0.102, 5.345], [9.65, 0.422, 9.363], [10.124, 5.891, 11.727], [6.116, 7.248, 10.177], [1.048, 9.253, 6.108], [4.401, 6.578, 8.233], [4.408, 3.63, 9.5], [0.268, 1.223, 5.303], [8.152, 6.463, 14.044], [9.171, 1.807, 7.29], [7.974, 6.078, 5.175], [9.204, 2.365, 15.254], [6.774, 4.021, 6.154], [9.333, 6.546, 7.917], [8.614, 8.03, 11.868], [2.059, 8.61, 8.422], [6.964, 9.012, 13.53], [5.366, 3.629, 8.235], [9.233, 6.755, 9.515], [2.837, 3.448, 8.795], [5.02, 7.759, 9.12], [8.251, 4.642, 5.954], [4.841, 4.935, 10.423], [7.529, 5.587, 11.265], [5.716, 0.94, 12.523], [6.03, 10.327, 8.359], [4.247, 4.987, 6.191], [6.356, 10.29, 9.952], [10.263, 1.562, 8.442], [2.254, 8.466, 10.001], [8.074, 7.434, 7.362], [4.642, 2.486, 5.936], [9.298, 1.867, 5.67], [9.106, 3.44, 5.232], [3.851, 9.034, 13.214], [2.879, 0.58, 5.844], [8.251, 8.006, 13.602], [1.268, 5.896, 11.489], [4.71, 0.629, 7.818], [7.489, 8.835, 5.249], [6.064, 0.67, 15.397], [4.408, 0.924, 6.228], [1.623, 7.038, 10.389], [2.79, 9.76, 14.199], [7.22, 0.104, 7.305], [6.049, 2.161, 11.463], [5.75, 8.758, 8.121], [9.016, 5.047, 7.343], [2.831, 7.26, 6.288], [1.867, 1.813, 10.919], [1.64, 9.662, 10.874], [1.318, 0.357, 6.224], [1.547, 7.996, 7.014], [1.667, 3.111, 9.932], [2.021, 6.12, 12.828], [1.512, 4.399, 10.891], [7.268, 7.373, 5.929], [4.265, 6.544, 6.611], [5.237, 6.715, 12.448], [5.257, 3.793, 6.623], [1.049, 0.831, 7.761], [5.879, 5.939, 11.214], [5.643, 7.14, 5.969], [7.098, 10.354, 5.693], [4.808, 2.346, 10.4], [3.909, 8.464, 10.145], [0.276, 7.023, 7.297], [1.22, 0.507, 11.714], [9.041, 0.827, 15.673], [0.232, 2.921, 9.196], [8.124, 0.929, 5.032], [8.815, 6.595, 11.069], [6.128, 3.443, 12.46], [0.674, 2.017, 23.393], [0.675, 7.272, 23.392], [5.927, 3.17, 23.815], [1.919, 0.334, 13.202], [6.235, 3.576, 18.411], [9.428, 8.422, 23.816], [9.426, 9.857, 22.288], [2.499, 9.103, 18.375], [5.133, 5.78, 15.237], [2.42, 8.419, 23.818], [7.674, 7.273, 23.396], [7.674, 0.768, 21.807], [4.174, 0.768, 21.805], [2.425, 4.606, 22.295], [5.925, 8.421, 23.824], [9.425, 5.979, 23.765], [5.948, 4.568, 20.146], [7.925, 2.596, 19.054], [1.249, 7.592, 18.333], [7.663, 9.903, 15.789], [5.914, 2.426, 14.256], [9.617, 3.651, 18.398], [0.254, 5.204, 17.951], [7.678, 3.494, 22.0], [4.175, 6.019, 21.81], [0.678, 6.01, 21.812], [10.55, 2.655, 14.373], [0.676, 3.485, 22.002], [4.174, 7.27, 23.396], [5.922, 0.73, 23.762], [2.424, 9.855, 22.286], [9.322, 7.339, 19.588], [0.675, 8.734, 21.993], [2.428, 5.977, 23.766], [5.926, 4.61, 22.29], [6.096, 9.932, 20.132], [0.615, 0.605, 19.613], [9.173, 8.777, 14.668], [5.924, 9.858, 22.292], [9.428, 4.608, 22.294], [7.512, 0.662, 19.591], [7.633, 5.125, 17.943], [9.426, 4.761, 20.163], [3.935, 4.4, 16.148], [3.09, 2.547, 16.731], [2.423, 3.167, 23.823], [9.325, 10.374, 20.035], [4.175, 3.493, 22.006], [5.508, 1.729, 18.538], [2.416, 5.302, 20.089], [4.283, 5.965, 19.684], [6.123, 7.089, 19.696], [9.424, 0.727, 23.76], [4.176, 8.741, 22.007], [0.674, 0.76, 21.808], [7.448, 10.25, 17.756], [4.188, 9.932, 17.549], [7.674, 6.02, 21.812], [6.943, 8.015, 16.441], [4.602, 1.193, 16.846], [9.425, 3.169, 23.82], [5.923, 5.979, 23.764], [3.999, 3.137, 14.332], [7.675, 2.024, 23.389], [0.584, 6.236, 19.605], [7.674, 8.741, 22.005], [2.423, 0.725, 23.758], [4.174, 2.02, 23.391], [7.845, 6.162, 19.779], [2.266, 9.927, 20.132], [3.892, 7.585, 18.647], [5.833, 3.22, 16.255], [4.564, 4.817, 18.008], [2.476, 5.476, 15.492], [7.919, 2.762, 14.296], [10.167, 0.729, 11.985], [2.18, 8.485, 14.951], [8.448, 0.013, 10.909], [1.105, 10.4, 17.834], [0.456, 2.43, 19.025], [9.174, 3.41, 16.463], [0.372, 6.89, 15.986], [7.091, 5.971, 15.896], [2.122, 2.173, 14.812], [7.547, 1.961, 10.873], [5.832, 8.699, 18.363], [3.319, 0.401, 15.199], [3.58, 6.827, 14.066], [9.204, 3.407, 12.201], [5.483, 9.186, 11.975]]}, "notes_on_the_results": {"known_limit": "Where our DFT code holds a lanthanide's 4f shell in the core, it uses pslibrary's PAW files with an added f projector. That projector was set by agreement with VASP, so a repeat in VASP isn't wholly independent. "}, "run_times": ["melt and quench of 2 cells with the learned potential PET-MAD, 64 runs (163 atoms): 2,783 to 5,676 s each on 4 vCPUs (AMD EPYC, Intel Xeon).", "r²SCAN relaxation in our DFT code, 128 runs (163 atoms): 131 to 1,271 s each on 16 vCPUs (AMD EPYC, Intel Xeon).", "HSE06 single point in our DFT code, 4 runs (163 atoms): 660 to 1,453 s each on 16 vCPUs (Intel Xeon)."]}